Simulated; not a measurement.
{"pair": "He–Te", "atomic_numbers": [2, 52], "series": ["Short-range repulsion between He and another atom", "Short-range repulsion between Te and another atom"], "about": "The energy of two neutral atoms as they're pushed together, over that of the separate atoms in the same method. It sets how an ion scatters and slows in plasma etching, sputtering and implantation. Each value is that of the lowest electronic state found with the nuclei at rest. A real collision can be too fast to stay in that state, and can eject electrons, and in a solid the neighbours change the last few eV.", "method": "All-electron calculations in PySCF, spin-unrestricted, with scalar relativity (spin-free X2C), Gaussian nuclei, density fitting and no spin–orbit coupling. The basis is Dyall's uncontracted all-electron triple-zeta one, to which we added even-tempered diffuse functions, and d and f functions in its gaps. It has no counterpoise correction. Of the functionals, r²SCAN is the main one, and only ωB97M-V has a term for dispersion.", "search": "At each distance r²SCAN searched the spins and the numbers of filled σ, π, δ and φ orbitals, in the like double-zeta basis, with real orbitals and the symmetry C2v. It moved one electron at a time, tried the neighbouring distances' configurations and orbitals, and tried opposite spins on the two atoms. The other methods ranked up to twelve of its configurations within 2 eV of its lowest, in that basis. Its own lowest few and each of theirs were then run in the triple-zeta basis, where each method gives its lowest. They all start from r²SCAN's orbitals, so they can miss a state that it puts higher or lacks, as where Hartree–Fock would part the two spins further, or slide into another of the same symmetry. No solution's stability was tested, so one may be a saddle point, and too high. For each free atom, up to eight within 2 eV were run in every method. A d-block atom was also run from every high-spin filling of its s and d orbitals, and of their hybrids. Under about 100 eV, Hartree–Fock then made a like search of its own for the pair, and gives the lower of its two results. MP2 and CCSD(T) weren't run on that search's states.", "correlated_methods": "CCSD(T) is unrestricted MP2 in the triple-zeta basis, plus the difference between CCSD(T) and MP2 in the double-zeta one, without its highest empty orbitals. For the pair it's the lowest over the configurations that are lowest in r²SCAN, ωB97M-V or MP2. A run with an amplitude over 0.6 has broken down, and isn't counted, for the pair or for an atom. CCSD(T) also needs the same Hartree–Fock determinant in both bases. So under 100 eV it isn't given where a jump in the difference between their MP2 correlation energies suggests otherwise, as at about 0.2% of points. MP2 and CCSD(T) correlate the outer 26 of the 54 electrons, and are given only at distances where a gap still lies between those and the rest. In MP2 tests of four heavy pairs that freeze shallow shells, that raised the repulsion by up to 4% at 20 to 110 eV, and by up to 16% at a few eV.", "formulas": "ZBL, Kr–C and Molière aren't calculations of this pair. They're the general screened Coulomb formulas that simulators of sputtering and implantation use, with the last two on Firsov's screening length, as in SDTrimSP's manual (Mutzke et al., report IPP 2019-02).", "numerical_checks": "A sample of 89 pairs was searched again, about twice as widely. Atoms with open d shells are the hardest to search, and there is one such atom in 39 of those pairs, and two in 14. Of the sample's 1845 distances, the second search was over 0.05 eV lower at 5 (at worst by 0.08 eV, for Mg–La at 2.2 Å, or 4% of its energy of 2.11 eV), and the first at 4 (at worst by 0.12 eV, for Br–Zr at 2 Å, or 7.1% of its energy of -1.67 eV). At 24 test geometries of 12 pairs, a much finer grid, exact integrals on the same density, and dropping fewer nearly dependent functions each moved r²SCAN's repulsion by at most 0.004 eV, and at most 0.7%.", "lab_check": "This sort of pair hasn't been checked against measurements, which we have only for pairs of noble gases. Pairs of noble gases missed our check against 26 curves of 14 pairs, which were fitted to the scattering of fast beams between 1954 and 1974, and mostly come from one review (Leonas, Sov. Phys. Usp. 15, 266 (1973)). At the middles of those curves, from 0.4 to 78 eV, r²SCAN's closest approach is off by a mean 5.4% (the mark was 5%, the signed mean is +3.7% and the worst 13%), CCSD(T)'s by 5.4% and the ZBL formula's by 9.7%. In its changes between pairs, of a mean 0.61 Å, r²SCAN is off by 21% (the mark was a third), with the right sign in 219 of the 222 over 0.1 Å.", "free_atoms_in_r²SCAN": {"He": {"spin": 0, "highest_filled_level_eV": -16.54}, "Te": {"spin": 2, "highest_filled_level_eV": -5.5}}, "energies_eV": [{"distance_Å": 0.1, "r²SCAN": 6964.6, "LDA": 6962.3, "PBE0": 6963.5, "ωB97M-V": 6964.3, "Hartree–Fock": 6965.7, "MP2": 6963.7, "CCSD(T)": 6964.1, "ZBL": 7311.1, "Kr–C": 7131.5, "Molière": 6815.6}, {"distance_Å": 0.125, "r²SCAN": 4812.9, "LDA": 4810.8, "PBE0": 4812.0, "ωB97M-V": 4812.6, "Hartree–Fock": 4814.1, "MP2": 4811.9, "CCSD(T)": 4812.2, "ZBL": 5077.6, "Kr–C": 4919.5, "Molière": 4710.1}, {"distance_Å": 0.15, "r²SCAN": 3515.1, "LDA": 3512.9, "PBE0": 3514.3, "ωB97M-V": 3514.9, "Hartree–Fock": 3516.6, "MP2": 3514.2, "CCSD(T)": 3514.5, "ZBL": 3701.5, "Kr–C": 3570.9, "Molière": 3424.5}, {"distance_Å": 0.2, "r²SCAN": 2099.5, "LDA": 2096.5, "PBE0": 2098.6, "ωB97M-V": 2099.3, "Hartree–Fock": 2101.6, "MP2": 2099.0, "CCSD(T)": 2099.3, "ZBL": 2160.3, "Kr–C": 2079.1, "Molière": 2006.9}, {"distance_Å": 0.25, "r²SCAN": 1355.1, "LDA": 1352.0, "PBE0": 1354.3, "ωB97M-V": 1354.9, "Hartree–Fock": 1357.5, "MP2": 1354.8, "CCSD(T)": 1355.2, "ZBL": 1367.5, "Kr–C": 1319.9, "Molière": 1292.3}, {"distance_Å": 0.3, "r²SCAN": 906.0, "LDA": 903.4, "PBE0": 905.3, "ωB97M-V": 905.7, "Hartree–Fock": 908.0, "MP2": 905.6, "CCSD(T)": 905.9, "ZBL": 913.8, "Kr–C": 886.1, "Molière": 887.3}, {"distance_Å": 0.35, "r²SCAN": 624.8, "LDA": 622.6, "PBE0": 624.3, "ωB97M-V": 624.6, "Hartree–Fock": 626.5, "MP2": 624.3, "CCSD(T)": 624.5, "ZBL": 635.4, "Kr–C": 618.7, "Molière": 637.7}, {"distance_Å": 0.4, "r²SCAN": 445.3, "LDA": 443.3, "PBE0": 444.8, "ωB97M-V": 445.1, "Hartree–Fock": 446.8, "MP2": 444.6, "CCSD(T)": 444.9, "ZBL": 455.7, "Kr–C": 445.0, "Molière": 473.9}, {"distance_Å": 0.45, "r²SCAN": 327.7, "LDA": 325.6, "PBE0": 327.2, "ωB97M-V": 327.5, "Hartree–Fock": 329.2, "MP2": 326.9, "CCSD(T)": 327.2, "ZBL": 335.1, "Kr–C": 327.6, "Molière": 361.0}, {"distance_Å": 0.5, "r²SCAN": 247.9, "LDA": 245.8, "PBE0": 247.5, "ωB97M-V": 247.8, "Hartree–Fock": 249.6, "MP2": 247.2, "CCSD(T)": 247.5, "ZBL": 251.6, "Kr–C": 245.8, "Molière": 280.2}, {"distance_Å": 0.6, "r²SCAN": 149.8, "LDA": 147.6, "PBE0": 149.5, "ωB97M-V": 149.9, "Hartree–Fock": 152.1, "MP2": 149.3, "CCSD(T)": 149.7, "ZBL": 149.0, "Kr–C": 145.0, "Molière": 175.7}, {"distance_Å": 0.7, "r²SCAN": 93.07, "LDA": 91.05, "PBE0": 92.82, "ωB97M-V": 93.08, "Hartree–Fock": 95.21, "MP2": 92.61, "CCSD(T)": 93.01, "ZBL": 92.85, "Kr–C": 89.75, "Molière": 114.3}, {"distance_Å": 0.8, "r²SCAN": 57.92, "LDA": 56.19, "PBE0": 57.69, "ωB97M-V": 57.84, "Hartree–Fock": 59.62, "MP2": 57.48, "CCSD(T)": 57.77, "ZBL": 60.12, "Kr–C": 57.7, "Molière": 76.16}, {"distance_Å": 0.9, "r²SCAN": 36.07, "LDA": 34.58, "PBE0": 35.86, "ωB97M-V": 35.95, "Hartree–Fock": 37.41, "MP2": 35.66, "CCSD(T)": 35.86, "ZBL": 40.09, "Kr–C": 38.22, "Molière": 51.65}, {"distance_Å": 1.0, "r²SCAN": 22.59, "LDA": 21.28, "PBE0": 22.4, "ωB97M-V": 22.45, "Hartree–Fock": 23.69, "MP2": 22.23, "CCSD(T)": 22.37, "ZBL": 27.36, "Kr–C": 25.91, "Molière": 35.49}, {"distance_Å": 1.1, "r²SCAN": 14.31, "LDA": 13.12, "PBE0": 14.14, "ωB97M-V": 14.16, "Hartree–Fock": 15.26, "MP2": 14.01, "CCSD(T)": 14.1, "ZBL": 19.04, "Kr–C": 17.9, "Molière": 24.64}, {"distance_Å": 1.2, "r²SCAN": 9.249, "LDA": 8.142, "PBE0": 9.075, "ωB97M-V": 9.077, "Hartree–Fock": 10.1, "MP2": 8.999, "CCSD(T)": 9.054, "ZBL": 13.47, "Kr–C": 12.55, "Molière": 17.25}, {"distance_Å": 1.3, "r²SCAN": 6.157, "LDA": 5.114, "PBE0": 5.983, "ωB97M-V": 5.965, "Hartree–Fock": 6.941, "MP2": 5.957, "CCSD(T)": 5.975, "ZBL": 9.672, "Kr–C": 8.902, "Molière": 12.16}, {"distance_Å": 1.4, "r²SCAN": 4.274, "LDA": 3.288, "PBE0": 4.098, "ωB97M-V": 4.061, "Hartree–Fock": 5.006, "MP2": 4.115, "CCSD(T)": 4.102, "ZBL": 7.034, "Kr–C": 6.376, "Molière": 8.627}, {"distance_Å": 1.5, "r²SCAN": 3.132, "LDA": 2.197, "PBE0": 2.953, "ωB97M-V": 2.896, "Hartree–Fock": 3.817, "MP2": 3.002, "CCSD(T)": 2.96, "ZBL": 5.177, "Kr–C": 4.603, "Molière": 6.151}, {"distance_Å": 1.6, "r²SCAN": 2.443, "LDA": 1.558, "PBE0": 2.261, "ωB97M-V": 2.184, "Hartree–Fock": 3.083, "MP2": 2.331, "CCSD(T)": 2.262, "ZBL": 3.852, "Kr–C": 3.344, "Molière": 4.405}, {"distance_Å": 1.8, "r²SCAN": 1.787, "LDA": 1.002, "PBE0": 1.603, "ωB97M-V": 1.49, "Hartree–Fock": 2.337, "MP2": 1.684, "CCSD(T)": 1.568, "ZBL": 2.198, "Kr–C": 1.793, "Molière": 2.285}, {"distance_Å": 2.0, "r²SCAN": 1.172, "LDA": 0.853, "PBE0": 1.12, "ωB97M-V": 1.151, "Hartree–Fock": 1.398, "MP2": 1.19, "CCSD(T)": 1.197, "ZBL": 1.3, "Kr–C": 0.976, "Molière": 1.2}, {"distance_Å": 2.2, "r²SCAN": 0.642, "LDA": 0.407, "PBE0": 0.604, "ωB97M-V": 0.615, "Hartree–Fock": 0.794, "MP2": 0.645, "CCSD(T)": 0.65, "ZBL": 0.793, "Kr–C": 0.538, "Molière": 0.637}, {"distance_Å": 2.4, "r²SCAN": 0.347, "LDA": 0.178, "PBE0": 0.32, "ωB97M-V": 0.321, "Hartree–Fock": 0.445, "MP2": 0.341, "CCSD(T)": 0.344, "ZBL": 0.496, "Kr–C": 0.299, "Molière": 0.341}, {"distance_Å": 2.6, "r²SCAN": 0.185, "LDA": 0.064, "PBE0": 0.165, "ωB97M-V": 0.162, "Hartree–Fock": 0.246, "MP2": 0.175, "CCSD(T)": 0.176, "ZBL": 0.318, "Kr–C": 0.167, "Molière": 0.183}, {"distance_Å": 2.8, "r²SCAN": 0.098, "LDA": 0.012, "PBE0": 0.083, "ωB97M-V": 0.079, "Hartree–Fock": 0.135, "MP2": 0.085, "CCSD(T)": 0.085, "ZBL": 0.207, "Kr–C": 0.094, "Molière": 0.099}, {"distance_Å": 3.0, "r²SCAN": 0.051, "LDA": -0.01, "PBE0": 0.039, "ωB97M-V": 0.037, "Hartree–Fock": 0.073, "MP2": 0.039, "CCSD(T)": 0.038, "ZBL": 0.137, "Kr–C": 0.053, "Molière": 0.054}], "closest_approach": {"about": "The turning point of a head-on collision with that energy in the centre-of-mass frame, by interpolating each method's energies.", "values": [{"energy_eV": 1, "distance_Å": {"r²SCAN": 2.058, "LDA": 1.802, "PBE0": 2.044, "ωB97M-V": 2.057, "Hartree–Fock": 2.12, "MP2": 2.065, "CCSD(T)": 2.07, "ZBL": 2.105, "Kr–C": 1.992, "Molière": 2.057}, "formulas'_errors_in_%_of_r²SCAN's_distance": {"ZBL": 2.3, "Kr–C": -3.2, "Molière": 0.0}, "of_the_methods_but_Hartree–Fock": {"spread_in_%_of_r²SCAN's_distance": 13.1, "against_ZBL": "all stop the atoms closer together"}}, {"energy_eV": 3, "distance_Å": {"r²SCAN": 1.516, "LDA": 1.422, "PBE0": 1.495, "ωB97M-V": 1.489, "Hartree–Fock": 1.617, "MP2": 1.5, "CCSD(T)": 1.495, "ZBL": 1.687, "Kr–C": 1.634, "Molière": 1.717}, "formulas'_errors_in_%_of_r²SCAN's_distance": {"ZBL": 11.3, "Kr–C": 7.8, "Molière": 13.3}, "of_the_methods_but_Hartree–Fock": {"spread_in_%_of_r²SCAN's_distance": 6.2, "against_ZBL": "all stop the atoms closer together"}}, {"energy_eV": 10, "distance_Å": {"r²SCAN": 1.182, "LDA": 1.157, "PBE0": 1.178, "ωB97M-V": 1.178, "Hartree–Fock": 1.203, "MP2": 1.176, "CCSD(T)": 1.177, "ZBL": 1.29, "Kr–C": 1.266, "Molière": 1.357}, "formulas'_errors_in_%_of_r²SCAN's_distance": {"ZBL": 9.2, "Kr–C": 7.1, "Molière": 14.8}, "of_the_methods_but_Hartree–Fock": {"spread_in_%_of_r²SCAN's_distance": 2.1, "against_ZBL": "all stop the atoms closer together"}}, {"energy_eV": 30, "distance_Å": {"r²SCAN": 0.939, "LDA": 0.929, "PBE0": 0.938, "ωB97M-V": 0.938, "Hartree–Fock": 0.948, "MP2": 0.936, "CCSD(T)": 0.938, "ZBL": 0.975, "Kr–C": 0.962, "Molière": 1.046}, "formulas'_errors_in_%_of_r²SCAN's_distance": {"ZBL": 3.9, "Kr–C": 2.4, "Molière": 11.3}, "of_the_methods_but_Hartree–Fock": {"spread_in_%_of_r²SCAN's_distance": 1.1, "against_ZBL": "all stop the atoms closer together"}}, {"energy_eV": 100, "distance_Å": {"r²SCAN": 0.685, "LDA": 0.68, "PBE0": 0.684, "ωB97M-V": 0.685, "Hartree–Fock": 0.689, "MP2": 0.684, "CCSD(T)": 0.685, "ZBL": 0.684, "Kr–C": 0.677, "Molière": 0.732}, "formulas'_errors_in_%_of_r²SCAN's_distance": {"ZBL": -0.2, "Kr–C": -1.2, "Molière": 6.9}, "of_the_methods_but_Hartree–Fock": {"spread_in_%_of_r²SCAN's_distance": 0.6, "against_ZBL": "they disagree on the sign"}}, {"energy_eV": 300, "distance_Å": {"r²SCAN": 0.4654, "LDA": 0.4642, "PBE0": 0.4651, "ωB97M-V": 0.4653, "Hartree–Fock": 0.4663, "MP2": 0.4649, "CCSD(T)": 0.4651, "ZBL": 0.4689, "Kr–C": 0.465, "Molière": 0.4862}, "formulas'_errors_in_%_of_r²SCAN's_distance": {"ZBL": 0.8, "Kr–C": -0.1, "Molière": 4.5}, "of_the_methods_but_Hartree–Fock": {"spread_in_%_of_r²SCAN's_distance": 0.3, "against_ZBL": "all stop the atoms closer together"}}, {"energy_eV": 1000, "distance_Å": {"r²SCAN": 0.2873, "LDA": 0.287, "PBE0": 0.2872, "ωB97M-V": 0.2873, "Hartree–Fock": 0.2876, "MP2": 0.2873, "CCSD(T)": 0.2873, "ZBL": 0.2883, "Kr–C": 0.2842, "Molière": 0.2833}, "formulas'_errors_in_%_of_r²SCAN's_distance": {"ZBL": 0.3, "Kr–C": -1.1, "Molière": -1.4}, "of_the_methods_but_Hartree–Fock": {"spread_in_%_of_r²SCAN's_distance": 0.1, "against_ZBL": "all stop the atoms closer together"}}, {"energy_eV": 3000, "distance_Å": {"r²SCAN": 0.1642, "LDA": 0.1641, "PBE0": 0.1641, "ωB97M-V": 0.1642, "Hartree–Fock": 0.1642, "MP2": 0.1641, "CCSD(T)": 0.1642, "ZBL": 0.1684, "Kr–C": 0.165, "Molière": 0.1614}, "formulas'_errors_in_%_of_r²SCAN's_distance": {"ZBL": 2.6, "Kr–C": 0.5, "Molière": -1.7}, "of_the_methods_but_Hartree–Fock": {"spread_in_%_of_r²SCAN's_distance": 0.0, "against_ZBL": "all stop the atoms closer together"}}]}, "momentum_transfer_cross_section": {"about": "The classical scattering integral of 1 − cos θ over the impact area, at that energy in the centre-of-mass frame, by our own quadrature. A calculated curve counts only where it's positive, so the pair's attraction is left out. The nuclear stopping is the energy that the moving atom loses to one at rest, integrated over the impact area, and so is that area times half its loss in a head-on collision. It's for the elements' mean masses, and leaves out electronic stopping.", "values": [{"energy_eV": 100, "area_Å²": {"r²SCAN": 1.82, "LDA": 1.8, "PBE0": 1.82, "ωB97M-V": 1.82, "Hartree–Fock": 1.84, "MP2": 1.81, "CCSD(T)": 1.82, "ZBL": 1.86, "Kr–C": 1.82, "Molière": 2.15}, "formulas'_errors_in_%_of_r²SCAN's_area": {"ZBL": 2.2, "Kr–C": -0.1, "Molière": 18.3}, "nuclear_stopping": {"He on Te": {"energy_in_the_laboratory_eV": 103, "eV_Å²": {"r²SCAN": 11.1, "ZBL": 11.3}}, "Te on He": {"energy_in_the_laboratory_eV": 3288, "eV_Å²": {"r²SCAN": 353.0, "ZBL": 361.0}}}}, {"energy_eV": 300, "area_Å²": {"r²SCAN": 0.918, "LDA": 0.912, "PBE0": 0.917, "ωB97M-V": 0.918, "Hartree–Fock": 0.925, "MP2": 0.916, "CCSD(T)": 0.918, "ZBL": 0.917, "Kr–C": 0.901, "Molière": 1.03}, "formulas'_errors_in_%_of_r²SCAN's_area": {"ZBL": -0.1, "Kr–C": -1.8, "Molière": 11.7}, "nuclear_stopping": {"He on Te": {"energy_in_the_laboratory_eV": 309, "eV_Å²": {"r²SCAN": 16.8, "ZBL": 16.7}}, "Te on He": {"energy_in_the_laboratory_eV": 9864, "eV_Å²": {"r²SCAN": 534.0, "ZBL": 534.0}}}}, {"energy_eV": 1000, "area_Å²": {"r²SCAN": 0.369, "LDA": 0.368, "PBE0": 0.369, "ωB97M-V": 0.369, "Hartree–Fock": 0.37, "MP2": 0.369, "CCSD(T)": 0.369, "ZBL": 0.372, "Kr–C": 0.365, "Molière": 0.379}, "formulas'_errors_in_%_of_r²SCAN's_area": {"ZBL": 1.0, "Kr–C": -1.2, "Molière": 2.8}, "nuclear_stopping": {"He on Te": {"energy_in_the_laboratory_eV": 1031, "eV_Å²": {"r²SCAN": 22.4, "ZBL": 22.7}}, "Te on He": {"energy_in_the_laboratory_eV": 32879, "eV_Å²": {"r²SCAN": 715.0, "ZBL": 722.0}}}}, {"energy_eV": 3000, "area_Å²": {"r²SCAN": 0.138, "LDA": 0.137, "PBE0": 0.137, "ωB97M-V": 0.138, "Hartree–Fock": 0.138, "MP2": 0.138, "CCSD(T)": 0.138, "ZBL": 0.141, "Kr–C": 0.136, "Molière": 0.133}, "formulas'_errors_in_%_of_r²SCAN's_area": {"ZBL": 2.2, "Kr–C": -1.3, "Molière": -3.5}, "nuclear_stopping": {"He on Te": {"energy_in_the_laboratory_eV": 3094, "eV_Å²": {"r²SCAN": 25.1, "ZBL": 25.7}}, "Te on He": {"energy_in_the_laboratory_eV": 98638, "eV_Å²": {"r²SCAN": 800.0, "ZBL": 818.0}}}}]}, "electronic_states": {"about": "In r²SCAN. The screening is the energy as a share of the bare nuclei's repulsion. The spin is the excess of electrons with one spin over those with the other, or 2S. Where S² is well over S(S + 1), the determinant mixes several spin states, and its spin needn't be the true ground state's. Other methods' spins are given where their lowest configuration's differs. A dipole is positive if the second atom's end is. The next configuration's energy is over the lowest's, and is given only where one that was run lies within 1 eV. It has to differ in its numbers of σ, π, δ or φ electrons, or of doubly filled orbitals.", "values": [{"distance_Å": 0.1, "screening": 0.465, "electrons": "22 σ, 24 π, 8 δ", "spin": 0, "S²": 0.0, "highest_filled_level_eV": -8.25, "dipole_D": -0.07, "starts_tried": 4}, {"distance_Å": 0.125, "screening": 0.402, "electrons": "22 σ, 24 π, 8 δ", "spin": 0, "S²": 0.0, "highest_filled_level_eV": -8.22, "dipole_D": -0.09, "starts_tried": 5}, {"distance_Å": 0.15, "screening": 0.352, "electrons": "22 σ, 24 π, 8 δ", "spin": 0, "S²": 0.0, "highest_filled_level_eV": -8.2, "dipole_D": -0.09, "starts_tried": 5}, {"distance_Å": 0.2, "screening": 0.28, "electrons": "22 σ, 24 π, 8 δ", "spin": 0, "S²": 0.0, "highest_filled_level_eV": -8.05, "dipole_D": -0.07, "starts_tried": 5}, {"distance_Å": 0.25, "screening": 0.226, "electrons": "22 σ, 24 π, 8 δ", "spin": 0, "S²": 0.0, "highest_filled_level_eV": -7.71, "dipole_D": -0.12, "starts_tried": 5}, {"distance_Å": 0.3, "screening": 0.181, "electrons": "22 σ, 24 π, 8 δ", "spin": 0, "S²": 0.0, "highest_filled_level_eV": -7.57, "dipole_D": -0.16, "starts_tried": 5}, {"distance_Å": 0.35, "screening": 0.146, "electrons": "22 σ, 24 π, 8 δ", "spin": 0, "S²": 0.0, "highest_filled_level_eV": -7.6, "dipole_D": -0.18, "starts_tried": 5}, {"distance_Å": 0.4, "screening": 0.119, "electrons": "22 σ, 24 π, 8 δ", "spin": 0, "S²": 0.0, "highest_filled_level_eV": -7.67, "dipole_D": -0.24, "starts_tried": 5}, {"distance_Å": 0.45, "screening": 0.0985, "electrons": "22 σ, 24 π, 8 δ", "spin": 0, "S²": 0.0, "highest_filled_level_eV": -7.7, "dipole_D": -0.38, "starts_tried": 5}, {"distance_Å": 0.5, "screening": 0.0828, "electrons": "22 σ, 24 π, 8 δ", "spin": 0, "S²": 0.0, "highest_filled_level_eV": -7.66, "dipole_D": -0.61, "starts_tried": 5}, {"distance_Å": 0.6, "screening": 0.06, "electrons": "22 σ, 24 π, 8 δ", "spin": 0, "S²": 0.0, "highest_filled_level_eV": -7.35, "dipole_D": -1.18, "starts_tried": 5}, {"distance_Å": 0.7, "screening": 0.0435, "electrons": "22 σ, 24 π, 8 δ", "spin": 0, "S²": 0.0, "highest_filled_level_eV": -6.96, "dipole_D": -1.47, "starts_tried": 5}, {"distance_Å": 0.8, "screening": 0.0309, "electrons": "22 σ, 24 π, 8 δ", "spin": 0, "S²": 0.0, "highest_filled_level_eV": -6.69, "dipole_D": -1.47, "starts_tried": 5}, {"distance_Å": 0.9, "screening": 0.0217, "electrons": "22 σ, 24 π, 8 δ", "spin": 0, "S²": 0.0, "highest_filled_level_eV": -6.5, "dipole_D": -1.4, "starts_tried": 5}, {"distance_Å": 1.0, "screening": 0.0151, "electrons": "22 σ, 24 π, 8 δ", "spin": 0, "S²": 0.0, "highest_filled_level_eV": -6.36, "dipole_D": -1.33, "starts_tried": 5}, {"distance_Å": 1.1, "screening": 0.0105, "electrons": "22 σ, 24 π, 8 δ", "spin": 0, "S²": 0.0, "highest_filled_level_eV": -6.24, "dipole_D": -1.26, "starts_tried": 5}, {"distance_Å": 1.2, "screening": 0.00741, "electrons": "22 σ, 24 π, 8 δ", "spin": 0, "S²": 0.0, "highest_filled_level_eV": -6.14, "dipole_D": -1.2, "starts_tried": 5}, {"distance_Å": 1.3, "screening": 0.00534, "electrons": "22 σ, 24 π, 8 δ", "spin": 0, "S²": 0.0, "highest_filled_level_eV": -6.04, "dipole_D": -1.14, "starts_tried": 5}, {"distance_Å": 1.4, "screening": 0.004, "electrons": "22 σ, 24 π, 8 δ", "spin": 0, "S²": 0.0, "highest_filled_level_eV": -5.97, "dipole_D": -1.07, "starts_tried": 7}, {"distance_Å": 1.5, "screening": 0.00314, "electrons": "22 σ, 24 π, 8 δ", "spin": 0, "S²": 0.0, "highest_filled_level_eV": -5.91, "dipole_D": -1.0, "starts_tried": 7}, {"distance_Å": 1.6, "screening": 0.00261, "electrons": "22 σ, 24 π, 8 δ", "spin": 0, "S²": 0.0, "highest_filled_level_eV": -5.87, "dipole_D": -0.92, "starts_tried": 7}, {"distance_Å": 1.8, "screening": 0.00215, "electrons": "22 σ, 24 π, 8 δ", "spin": 0, "S²": 0.0, "highest_filled_level_eV": -5.83, "dipole_D": -0.74, "next_configuration_eV": 0.33, "starts_tried": 9}, {"distance_Å": 2.0, "screening": 0.00157, "electrons": "23 σ, 23 π, 8 δ", "spin": 2, "S²": 2.01, "highest_filled_level_eV": -5.39, "dipole_D": -1.02, "next_configuration_eV": 0.4, "starts_tried": 11}, {"distance_Å": 2.2, "screening": 0.000943, "electrons": "23 σ, 23 π, 8 δ", "spin": 2, "S²": 2.01, "highest_filled_level_eV": -5.39, "dipole_D": -0.72, "next_configuration_eV": 0.7, "starts_tried": 11}, {"distance_Å": 2.4, "screening": 0.000556, "electrons": "23 σ, 23 π, 8 δ", "spin": 2, "S²": 2.01, "highest_filled_level_eV": -5.41, "dipole_D": -0.49, "next_configuration_eV": 0.42, "starts_tried": 11}, {"distance_Å": 2.6, "screening": 0.000321, "electrons": "23 σ, 23 π, 8 δ", "spin": 2, "S²": 2.01, "highest_filled_level_eV": -5.44, "dipole_D": -0.33, "next_configuration_eV": 0.25, "starts_tried": 11}, {"distance_Å": 2.8, "screening": 0.000183, "electrons": "23 σ, 23 π, 8 δ", "spin": 2, "S²": 2.01, "highest_filled_level_eV": -5.45, "dipole_D": -0.22, "next_configuration_eV": 0.15, "starts_tried": 11}, {"distance_Å": 3.0, "screening": 0.000102, "electrons": "23 σ, 23 π, 8 δ", "spin": 2, "S²": 2.01, "highest_filled_level_eV": -5.47, "dipole_D": -0.14, "next_configuration_eV": 0.09, "starts_tried": 11}]}, "convergence_with_the_basis": [{"distance_Å": 0.15, "r²SCAN_eV": {"double_zeta": 3518.9, "triple_zeta": 3515.1, "quadruple_zeta": 3514.2}, "triple_over_quadruple_in_%": 0.0}, {"distance_Å": 0.45, "r²SCAN_eV": {"double_zeta": 329.9, "triple_zeta": 327.7, "quadruple_zeta": 326.7}, "triple_over_quadruple_in_%": 0.3}, {"distance_Å": 0.9, "r²SCAN_eV": {"double_zeta": 36.4, "triple_zeta": 36.07, "quadruple_zeta": 36.03}, "triple_over_quadruple_in_%": 0.1}, {"distance_Å": 1.5, "r²SCAN_eV": {"double_zeta": 3.171, "triple_zeta": 3.132, "quadruple_zeta": 3.124}, "triple_over_quadruple_in_%": 0.3}], "against_VASP": {"about": "How close VASP's PAW files can come. These are other runs than those above: r²SCAN without spin and with Fermi smearing of 0.3 eV, for the pair and its atoms, so that both codes treat spin and occupations alike. The values are free energies. VASP had its PBE-made files, a cubic box of 11 Å and the stated cutoff. Its error is against PySCF with all electrons, and includes those of its frozen cores, its overlapping spheres, its cutoff and its box, and that of PySCF's basis. The box's reached 3.5% in tests with Cs, at 3 eV. VASP's error is given as a percentage only where the all-electron repulsion is over 3 eV. A null is a run that didn't converge or finish, as VASP's may not where its spheres overlap far.", "values": [{"distance_Å": 0.5, "all_electrons_eV": 247.9, "VASP_eV": {"He and Te at 400 eV": 129.5, "He_GW and Te_sv_GW at 900 eV": 284.3}, "error_in_%": {"He and Te at 400 eV": -47.8, "He_GW and Te_sv_GW at 900 eV": 14.7}}, {"distance_Å": 0.6, "all_electrons_eV": 149.8, "VASP_eV": {"He and Te at 400 eV": 86.72, "He_GW and Te_sv_GW at 900 eV": 164.3}, "error_in_%": {"He and Te at 400 eV": -42.1, "He_GW and Te_sv_GW at 900 eV": 9.7}}, {"distance_Å": 0.7, "all_electrons_eV": 93.06, "VASP_eV": {"He and Te at 400 eV": 59.17, "He_GW and Te_sv_GW at 900 eV": 97.73}, "error_in_%": {"He and Te at 400 eV": -36.4, "He_GW and Te_sv_GW at 900 eV": 5.0}}, {"distance_Å": 0.8, "all_electrons_eV": 57.9, "VASP_eV": {"He and Te at 400 eV": 40.7, "He_GW and Te_sv_GW at 900 eV": 59.83}, "error_in_%": {"He and Te at 400 eV": -29.7, "He_GW and Te_sv_GW at 900 eV": 3.3}}, {"distance_Å": 0.9, "all_electrons_eV": 36.05, "VASP_eV": {"He and Te at 400 eV": 28.06, "He_GW and Te_sv_GW at 900 eV": 37.24}, "error_in_%": {"He and Te at 400 eV": -22.2, "He_GW and Te_sv_GW at 900 eV": 3.3}}, {"distance_Å": 1.0, "all_electrons_eV": 22.57, "VASP_eV": {"He and Te at 400 eV": 19.33, "He_GW and Te_sv_GW at 900 eV": 23.18}, "error_in_%": {"He and Te at 400 eV": -14.4, "He_GW and Te_sv_GW at 900 eV": 2.7}}, {"distance_Å": 1.1, "all_electrons_eV": 14.3, "VASP_eV": {"He and Te at 400 eV": 13.28, "He_GW and Te_sv_GW at 900 eV": 14.53}, "error_in_%": {"He and Te at 400 eV": -7.2, "He_GW and Te_sv_GW at 900 eV": 1.7}}, {"distance_Å": 1.2, "all_electrons_eV": 9.232, "VASP_eV": {"He and Te at 400 eV": 9.057, "He_GW and Te_sv_GW at 900 eV": 9.3}, "error_in_%": {"He and Te at 400 eV": -1.9, "He_GW and Te_sv_GW at 900 eV": 0.7}}, {"distance_Å": 1.3, "all_electrons_eV": 6.139, "VASP_eV": {"He and Te at 400 eV": 6.174, "He_GW and Te_sv_GW at 900 eV": 6.154}, "error_in_%": {"He and Te at 400 eV": 0.6, "He_GW and Te_sv_GW at 900 eV": 0.2}}, {"distance_Å": 1.4, "all_electrons_eV": 4.254, "VASP_eV": {"He and Te at 400 eV": 4.289, "He_GW and Te_sv_GW at 900 eV": 4.253}, "error_in_%": {"He and Te at 400 eV": 0.8, "He_GW and Te_sv_GW at 900 eV": 0.0}}, {"distance_Å": 1.5, "all_electrons_eV": 3.103, "VASP_eV": {"He and Te at 400 eV": 3.112, "He_GW and Te_sv_GW at 900 eV": 3.1}, "error_in_%": {"He and Te at 400 eV": 0.3, "He_GW and Te_sv_GW at 900 eV": -0.1}}, {"distance_Å": 1.6, "all_electrons_eV": 2.392, "VASP_eV": {"He and Te at 400 eV": 2.385, "He_GW and Te_sv_GW at 900 eV": 2.385}}]}, "run_times": ["a free atom's levels in PySCF, in r²SCAN and then Hartree–Fock, to choose its frozen core, 2 runs (1 atoms): 2 to 5 s each on 16 vCPUs (AMD EPYC).", "all-electron runs of a free atom in PySCF: a search of its configurations in r²SCAN, and then LDA, PBE0, ωB97M-V, Hartree–Fock, MP2 and CCSD(T), 2 runs (1 atoms): 6 to 182 s each on 16 vCPUs (AMD EPYC).", "all-electron runs of the pair at each distance in PySCF: a search of its configurations in r²SCAN, and then LDA, PBE0, ωB97M-V, Hartree–Fock, MP2 and CCSD(T) (2 atoms): 456 s on 32 vCPUs (AMD EPYC).", "a search of the pair's configurations, in all-electron Hartree–Fock in PySCF (2 atoms): 149 s on 16 vCPUs (Intel Xeon).", "all-electron r²SCAN single points without spin in PySCF, of the pair and its atoms (2 atoms): 30 s on 16 vCPUs (AMD EPYC)."]}